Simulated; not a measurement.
{"subject": "Diffusion of one Ta adatom on TiN(111), with a full layer of O in the places of the next N", "series": ["Adatoms on TiN(111), with a full layer of O in the places of the next N, in which the adatom changes"], "substrate": "The cell has Ti₄₈N₃₆O₂₄ and one adatom, in 10.35 × 10.35 Å at 120°, and is 24.7 Å high. The slab was cut from the bulk crystal, with 7 atomic layers, of which 4 are Ti. The lowest 3 are held at the bulk's places. A held layer of O covers its back. Its lattice constants are r²SCAN+rVV10's. The full, ordered layer is an idealised ending. The clean slab was relaxed in each semilocal method, also from one random shake, which found nothing lower by over 0.02 eV.", "method": {"r²SCAN+rVV10": "Plane-wave PAW in the DFT code, with a cutoff of 570 eV (the middle of a smooth one), 3 × 3 k-points centred on Γ, Gaussian smearing of 0.15 eV extrapolated to zero, and a dipole correction. Spin is collinear, with a free moment. Each site and saddle is converged to 0.03 eV/Å on DFT's own forces, and each saddle's DFT curvature along its path is negative or nearly zero, unless a doubt says otherwise. Forces had an SCF tolerance of 1e-6 eV an atom, which is looser than the default. Each energy had the default, and the program's search for lower electronic states.", "rev-vdW-DF2": "Converged in the same way in the same cell, with a cutoff of 510 eV. Its points began at r²SCAN+rVV10's, and it had no search of its own for other sites or paths.", "RPBE": "Converged in the same way in the same cell, with a cutoff of 510 eV. Its points began at r²SCAN+rVV10's, and it had no search of its own for other sites or paths.", "search": "The learned potential PET-MAD-S v1.6.0, corrected to this case's 18 r²SCAN+rVV10 points, proposed the structures. From 6 unlike places it found 2 sites and traced 2 paths between sites. Exchange with the surface's atoms isn't covered. Every energy here is DFT's, but which sites a saddle joins, and the stability of each point in other directions, rest on that corrected potential.", "left_out": "The energies have no zero-point or thermal part, and no spin–orbit coupling. The cell is neutral, and the surface has no defects but those named."}, "known_errors": ["Against 87 measured barriers on flat faces, mostly of metals, r²SCAN+rVV10's median error is 26% (0.08 eV), more often too high than too low, which misses our mark of 20%. Between cases that share an adatom or a substrate and differ by over 0.1 eV, it has the right order in 169 of 186 pairs, with a mean error of 47% of the mean difference. The measurements have errors too, and those of different laboratories sometimes differ severalfold. Only 9 of them aren't on metals (Ge(001), Si(001), TiO2(110), graphene), and there the median error is 31% (0.09 eV), or 26% in PBEsol.", "Against 26 measured adsorption energies of metal atoms, nearly all on metals, r²SCAN+rVV10's median error is 26% (0.53 eV; always guessing the measured median gives 15%), and it binds too strongly in 21. That misses our mark of 10%.", "A harder search from other starts, begun on another potential, was made for 19 random cases of this sort (4 slower ones, on the less symmetric faces above all, had not ended, and may do worse). It changed 1 of 18 barriers by over 0.03 eV (+0.12 eV), and 3 more had a value in only one of the searches. Rearranged structures are only met by chance, and it met one over 0.1 eV below the usual search's lowest in 4 of those cases. In one its lowest site was 0.1 eV (3%) lower.", "Thicker or wider slabs of this sort weren't tried with an adatom."], "meanings": "An adsorption energy is from the clean slab and the free atom, and is negative where the atom binds. A barrier for hopping is the highest saddle on the lowest route that was found from the adatom's lowest site to a copy of it, less that site's energy. A structure counts as rearranged, and not as a site, if an atom of the slab has left its place, or if the adatom lies over 2 Å below where it would touch the slab from above (by covalent radii).", "energies_eV": {"barrier for hopping, in the easiest direction": {"r²SCAN+rVV10": 1.244, "rev-vdW-DF2": 1.211, "RPBE": 1.022}, "adsorption energy": {"r²SCAN+rVV10": -5.827, "rev-vdW-DF2": -6.24, "RPBE": -5.28}}, "agreement_between_methods": ["The barrier for hopping spans 0.222 eV among these 3 methods, or 19% of their mean size.", "The adsorption energy spans 0.960 eV among these 3 methods, or 17% of their mean size.", "They agree on the sign of each energy that more than one of them gives."], "rates_per_second": {"about": "At 25, 100, 250 and 400 °C, for crossing one copy of that saddle from the site that its barrier counts from, by transition-state theory with no tunnelling or recrossing. The prefactors haven't been checked against measurements, and an error of 0.1 eV in a barrier changes a rate 49-fold at 25 °C and 5.6-fold at 400 °C.", "hopping, in the easiest direction": {"prefactor": "6.2e12, 7.8e12, 1.1e13, 1.4e13 (assumed to be kT/h, so these rates may be tenfold off or more)", "r²SCAN+rVV10": "5.8e-9, 1.2e-4, 1.1e1, 6.8e3", "rev-vdW-DF2": "2.1e-8, 3.4e-4, 2.4e1, 1.2e4", "RPBE": "3.3e-5, 1.2e-1, 1.6e3, 3.1e5", "fastest_over_slowest": "5.7e3, 1.0e3, 1.4e2, 46"}}, "routes_in_r²SCAN+rVV10": {"barrier for hopping, in the easiest direction": "Routes of this height span the whole plane. On the corrected potential one of them has 2 moves, of 1.7 and 1.7 Å, and advances by (0.0, 3.0) Å. At its highest saddle it is mostly the surface's atoms that move."}, "sites_and_saddles_in_r²SCAN+rVV10": {"lowest site": {"nearest_neighbours_A": "3 O at 1.94, 3 Ti at 2.67", "height_over_the_clean_slab's_outermost_atom_A": 1.0, "most_displaced_atom_of_the_slab": "O, by 0.29 Å", "adatom's_Bader_charge_e": 1.64, "adatom's_Hirshfeld_moment_muB": 0.42, "cell's_moment_muB": 0.42, "change_in_the_work_function_eV": -1.2, "atoms_around_the_adatom_A": "Ta 0.00 0.00 0.00; O 0.90 1.56 -0.72; O -1.80 0.00 -0.72; O 0.90 -1.56 -0.72; Ti 1.75 0.00 -2.02; Ti -0.88 -1.51 -2.02; Ti -0.88 1.52 -2.02; N 0.00 0.00 -3.23; O 3.44 0.00 -0.99; O -1.72 -2.98 -0.99; O -1.72 2.98 -0.99; Ti 1.71 -2.96 -1.91; Ti 1.71 2.96 -1.91; Ti -3.42 0.00 -1.91"}, "saddle of the hop": {"energy_over_the_lowest_site_eV": 1.244, "nearest_neighbours_A": "1 O at 1.86, 1 O at 1.90, 1 O at 1.95, 1 Ti at 2.43", "height_over_the_clean_slab's_outermost_atom_A": 1.04, "most_displaced_atom_of_the_slab": "O, by 0.70 Å", "adatom's_Bader_charge_e": 2.02, "adatom's_Hirshfeld_moment_muB": 0.0, "change_in_the_work_function_eV": -1.09, "adatom's_rough_share_of_the_motion_along_the_path": 0.18, "atoms_around_the_adatom_A": "Ta 0.00 0.00 0.00; O 1.70 -0.50 -0.56; O -0.91 -1.56 -0.58; O -1.37 1.09 -0.87; Ti -0.50 -0.45 -2.34; O 1.08 2.15 -0.80; Ti 2.21 1.06 -1.95; Ti -0.42 2.59 -1.99; N 0.43 1.04 -3.25; Ti 2.26 -1.98 -1.95; N 0.46 -1.95 -3.21; O 1.32 -3.40 -1.00; Ti -3.09 1.10 -1.98; N -2.22 -0.43 -3.26; Ti -0.39 -3.44 -1.94; O -3.84 -0.43 -1.02; Ti -3.09 -1.94 -1.99; O 3.93 1.06 -1.01"}, "other site 1": {"energy_over_the_lowest_site_eV": 0.718, "nearest_neighbours_A": "3 O at 1.88, 1 Ti at 2.39", "height_over_the_clean_slab's_outermost_atom_A": 1.12, "most_displaced_atom_of_the_slab": "Ti, by 0.34 Å", "adatom's_Bader_charge_e": 1.99, "adatom's_Hirshfeld_moment_muB": 0.0, "change_in_the_work_function_eV": -1.2, "atoms_around_the_adatom_A": "Ta 0.00 0.00 0.00; O 1.71 0.00 -0.78; O -0.86 -1.48 -0.78; O -0.86 1.48 -0.78; Ti 0.00 0.00 -2.39; O 1.70 -2.95 -1.09; O -3.41 0.00 -1.09; O 1.70 2.95 -1.09; Ti 0.01 -3.06 -2.07; Ti -2.65 -1.53 -2.07; Ti 2.65 -1.54 -2.07; Ti -2.65 1.53 -2.08; Ti 2.65 1.54 -2.07; Ti 0.01 3.06 -2.07; N 0.87 -1.51 -3.32; N -1.75 0.00 -3.32; N 0.88 1.52 -3.32"}}, "clean_surface": {"work_function_eV": {"r²SCAN+rVV10": 5.64, "rev-vdW-DF2": 5.91, "RPBE": 5.61}, "top_layer's_d_band_centre_from_the_Fermi_level_eV": {"r²SCAN+rVV10": {"Ti": 0.68}}}, "free_atom": {"moment_muB": {"r²SCAN+rVV10": 3.0, "rev-vdW-DF2": 3.0, "RPBE": 3.0}}, "run_times": ["r²SCAN+rVV10 relaxation of a clean slab (108 atoms): 578 s on 16 vCPUs (AMD EPYC).", "search for sites and paths on the learned potential PET-MAD-S v1.6.0 (109 atoms): 303 s on 8 vCPUs (Intel Xeon).", "r²SCAN+rVV10 single points that steer the search in the DFT code, 4 runs (109 atoms): 156 to 518 s each on 16 vCPUs (AMD EPYC, Intel Xeon 6975P-C).", "search for sites and paths on the learned potential PET-MAD-S v1.6.0, corrected to the DFT points so far, 4 runs (109 atoms): 161 to 546 s each on 8 vCPUs (AMD EPYC).", "r²SCAN+rVV10 points that settle a minimum, and its search for lower states, in the DFT code, 2 runs (109 atoms): 970 to 1,578 s each on 16 vCPUs (AMD EPYC).", "r²SCAN+rVV10 points that settle a saddle, and its search for lower states, in the DFT code (109 atoms): 1,791 s on 16 vCPUs (Intel Xeon 6975P-C).", "r²SCAN+rVV10 single point of a clean slab, with the search for lower states, in the DFT code (108 atoms): 621 s on 16 vCPUs (AMD EPYC).", "r²SCAN+rVV10 states of a free atom in the DFT code (1 atoms): 64 s on 8 vCPUs (AMD EPYC).", "rev-vdW-DF2 relaxation of a clean slab, 2 runs (108 atoms): 31 to 286 s each on 16 vCPUs (AMD EPYC).", "rev-vdW-DF2 single point of a clean slab, with the search for lower states, in the DFT code (108 atoms): 261 s on 16 vCPUs (AMD EPYC).", "rev-vdW-DF2 states of a free atom in the DFT code (1 atoms): 44 s on 8 vCPUs (AMD EPYC).", "rev-vdW-DF2 points that settle a minimum, and its search for lower states, in the DFT code (109 atoms): 808 s on 16 vCPUs (AMD EPYC).", "rev-vdW-DF2 points that settle a saddle, and its search for lower states, in the DFT code (109 atoms): 1,060 s on 16 vCPUs (AMD EPYC).", "RPBE relaxation of a clean slab, 2 runs (108 atoms): 24 to 261 s each on 16 vCPUs (AMD EPYC).", "RPBE single point of a clean slab, with the search for lower states, in the DFT code (108 atoms): 226 s on 16 vCPUs (AMD EPYC).", "RPBE states of a free atom in the DFT code (1 atoms): 22 s on 8 vCPUs (AMD EPYC).", "RPBE points that settle a minimum, and its search for lower states, in the DFT code (109 atoms): 653 s on 16 vCPUs (AMD EPYC).", "RPBE points that settle a saddle, and its search for lower states, in the DFT code (109 atoms): 953 s on 16 vCPUs (AMD EPYC)."]}